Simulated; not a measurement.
{"formula": "Sr3Mn2FeO9", "space_group": "P-3m1", "property": "band gap", "method": {"name": "HSE06, without phonons or spin–orbit coupling", "program": "dft", "known_error": "In our tests HSE06 and r²SCAN disagreed on which magnets are half-metals, as on Co₂MnSi and Co₂FeSi, and we have no test of one spin's gap against measurement."}, "notes": ["HSE06 exaggerates a metal's splitting of the spins, and can make a half-metal of one that really has no such gap, or no moments.", "The calculation keeps the crystal's symmetry, so it could miss a gap that needs orbitals or charges to order, or atoms to pair.", "The remaining notes are on the crystal's structure and ground state.", "r²SCAN+U can choose the wrong magnetic order, or give one to a crystal that really has none."], "caution": "The crystal's structure or ground state is in some doubt; see the notes after the results.", "structure": {"cell": {"a": 5.448, "c": 6.678}, "sites": [["Sr", "1a", 0, 0, 0], ["Sr", "2d", "1/3", "2/3", 0.332], ["Mn", "2d", "1/3", "2/3", 0.8326], ["Fe", "1b", 0, 0, 0.5], ["O", "3e", 0.5, 0, 0], ["O", "6i", 0.1706, 0.8294, 0.6716]], "relaxed_in": "r²SCAN+U (U = 1.7 eV on Mn and 2.5 eV on Fe)", "starting_structure": "a calculated one from the Alexandria database"}, "values": {"band_gap_eV": 0.0, "gap_of_one_spin_eV": 2.0, "sizes_of_the_largest_moments_within_atomic_spheres_μB": {"Fe": 3.92, "Mn": 2.64, "O": 0.2}}, "ground_state": {"method": "r²SCAN+U", "program": "dft", "energy_above_hull_meV_per_atom": 29, "band_gap_eV": 0.0, "magnetic_order": "ferromagnetic"}, "notes_on_the_results": {"notes": ["It is a half-metal in HSE06: the majority spin has a gap of 2.00 eV, with the Fermi level about 0.2 eV above the gap's lower edge.", "In r²SCAN+U it isn't a half-metal.", "The remaining notes are on the crystal's structure and ground state.", "The ground state's Fermi level lies about 0.4 eV below a gap of about 0.7 eV, with 1 hole between them for every 15 atoms.", "The crystal comes out as a metal with its U, which suits insulators: a U favours moments, and an order of charges or orbitals that would open a gap can be missed."]}, "run_times": {"this_property": ["HSE06 single point with band energies, 2 runs (15 atoms, 100 k-points, bands at 7 k-points, spin-polarised): 4.3 to 4.8 min each on 16 vCPUs (AMD EPYC).", "PBEsol+U single point, 6 runs (15 atoms, 18 k-points, spin-polarised): 8 to 16 s each on 4 vCPUs (AMD EPYC), summing to 73 s.", "PBEsol+U search for the lowest filling of the orbitals (15 atoms, 18 k-points, spin-polarised, light settings): 8 s on 4 vCPUs (AMD EPYC).", "Together these used 2.5 vCPU-hours."]}}